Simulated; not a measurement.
{"formula": "AgInTe2", "space_group": "Pna2_1", "property": "Bader charges", "method": {"name": "r²SCAN+rVV10, with Bader's analysis of the density", "program": "our DFT code", "known_error": "In our tests on over 100 crystals, our DFT code's and VASP's mean charges of an element differed by 0.01 e in the median, and by about 0.3 e at most, in perchlorates, where our DFT code's match a calculation with all the electrons."}, "notes": ["A Bader charge is not an oxidation state: in a salt it's usually smaller, and in an alloy it also counts how the atoms share the space.", "Our own script averages the atoms' charges, and gives any maximum of the density on a bond between two like atoms of a non-metal or metalloid to those atoms.", "The values leave out spin–orbit coupling.", "The remaining notes are on the crystal's structure and ground state.", "r²SCAN+rVV10 puts Cu's and Ag's filled d levels too high, so such a compound's gap is typically 0.6 to 1.1 eV too narrow, and can close.", "With spin–orbit coupling a gap in r²SCAN+rVV10 is usually too narrow, so it needn't be nearer the real one than the gap without."], "structure": {"cell": {"a": 7.846, "b": 9.11, "c": 7.488}, "sites": [["Ag", "4a", 0.0906, 0.1233, 0], ["In", "4a", 0.0777, 0.626, 0.0045], ["Te", "4a", 0.0786, 0.6299, 0.629], ["Te", "4a", 0.0852, 0.1206, 0.6298]], "relaxed_in": "r²SCAN+rVV10", "starting_structure": "a guess, made by putting other elements into another crystal's structure, and relaxing or resizing it with learned potentials"}, "values": {"mean_charges_e": {"Ag": 0.15, "In": 0.84, "Te": -0.49}, "mean_basin_volumes_Å3": {"Ag": 25.5, "In": 24.6, "Te": 41.8}}, "ground_state": {"method": "r²SCAN+rVV10", "program": "our DFT code", "energy_above_hull_meV_per_atom": 6, "magnetic_order": "none"}, "notes_on_the_results": {"notes": ["The remaining notes are on the crystal's structure and ground state.", "The crystal lies 6 meV per atom above another structure of this formula, a measured one (COD 1509412) in space group I-42d."]}, "run_times": {"this_property": ["Our DFT code, r²SCAN+rVV10 single point with Bader charges (16 atoms, 72 k-points): 35 s on 16 vCPUs (AMD EPYC)."]}}